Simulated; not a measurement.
{"formula": "La2Mg16Bi", "space_group": "R3m", "property": "Bader charges", "method": {"name": "r²SCAN, with Bader's analysis of the density", "program": "our DFT code", "known_error": "In our tests on over 100 crystals, our DFT code's and VASP's mean charges of an element differed by 0.01 e in the median, and by about 0.3 e at most, in perchlorates, where our DFT code's match a calculation with all the electrons."}, "notes": ["A Bader charge is not an oxidation state: in a salt it's usually smaller, and in an alloy it also counts how the atoms share the space.", "Our own script averages the atoms' charges, and gives any maximum of the density on a bond between two like atoms of a non-metal or metalloid to those atoms.", "Electrons between the atoms, as in an electride, count as an atom's unless the density has a maximum there.", "The values leave out spin–orbit coupling."], "caution": "Some of these results are doubtful; see the notes after them.", "structure": {"cell": {"a": 10.411, "c": 15.175}, "sites": [["La", "3a", 0, 0, 0], ["La", "3a", 0, 0, 0.3391], ["Mg", "3a", 0, 0, 0.5756], ["Mg", "9b", 0.1634, 0.8366, 0.5021], ["Mg", "9b", 0.1652, 0.8348, 0.1577], ["Mg", "9b", 0.1741, 0.8259, 0.8457], ["Mg", "18c", 0.0241, 0.3574, 0.3348], ["Bi", "3a", 0, 0, 0.773]], "relaxed_in": "r²SCAN", "starting_structure": "a calculated one from the Alexandria database"}, "values": {"mean_charges_e": {"La": 1.15, "Mg": null, "Bi": -1.96}, "mean_basin_volumes_Å3": {"La": 30.5, "Mg": 15.6, "Bi": 48.5}, "electrons_outside_the_atoms_per_formula_unit": null}, "ground_state": {"method": "r²SCAN", "program": "our DFT code", "energy_above_hull_meV_per_atom": 61, "magnetic_order": "none"}, "notes_on_the_results": {"notes": ["The density has maxima away from the nuclei, whose 11.77 electrons per formula unit belong to no atom.", "Some are so faint that a small change of the density could remove them. Mg has +0.71 e with them and about −0.02 without, so its charge is not settled.", "The basins leave out 25% of the cell, where the density is under 0.001 electrons per bohr³ or belongs to no atom."]}, "run_times": {"this_property": ["Our DFT code, r²SCAN single point with Bader charges (19 atoms, 200 k-points): 36 s on 16 vCPUs (AMD EPYC)."]}}